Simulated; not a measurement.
{"defect": "interstitial O", "place": "2.8 Å into the Si from interface 1, Si(111) under SiO₂", "stack": "SiO₂ on Si(111)", "series": ["interstitial O in a stack of SiO₂ on Si(111), by its depth at interface 1, Si(111) under SiO₂"], "model": "The clean cell has 273 atoms and is 11.5 × 13.3 Å in the plane. It repeats 18 Å of Si and 12 Å of amorphous SiO₂, with no vacuum. In the plane the Si has r²SCAN's lattice constant (a = 5.444 Å). The film is one small, fully bonded network of about 2.3 g/cm³, which stands in for the glass. The channel's atoms with one, two and three bonds to O number 10, 1 and 0 at interface 1, and 10, 0 and 0 at interface 2. The cell is one of 48 networks that were annealed by switching bonds under a model of springs, with six H atoms on chosen sorts of site. The learned potential PET-MAD relaxed the lowest, and r²SCAN chose among eight for a low energy, a clean gap, a small field in the channel and a usual density. The cell was aged until 47 anneals and pushes with PET-MAD proposed nothing that r²SCAN put 0.01 eV lower. r²SCAN then relaxed its atoms and its period. A real interface has many local structures, and this is only one.", "method": "Plane-wave PAW DFT in our DFT code, with waves that fade out about a cutoff of 510 eV and end at 561, the one k-point (¼, ¼, ¼) and 0.01 eV of Gaussian smearing. The meta-GGA r²SCAN and the screened hybrid HSE06 each relaxed all the atoms, at a fixed lattice. The learned potential PET-MAD, which knows no charge, relaxed 68 starts near this site and proposed 26 forms. Rough neutral single points, and then the relaxed states' orbitals, suggested which charges could be stable with the Fermi level between about -0.2 and 1.4 eV on HSE06's scale below. No charge past ±4 was tried, nor past ±2 in a cell that differs from the clean one only by an O atom or an added H. r²SCAN relaxed the likeliest forms, and some that were built by rule, with the charge +1, 0 or −2. In each charge that it held, it also relaxed any new form among the lowest two that another learned potential found from those forms and 32 or more distortions. That search had two rounds, whose starts and forms are counted together, repeats included. The second had more and other distortions, and handed up to twice as many forms to r²SCAN. HSE06 relaxed the lowest of them and further starts, with the charge +1 or 0. Each charge's lowest state was then solved again, in every functional, with a free spin and a search for lower electronic states. A charge counts only if it stays at the defect. Its periodic images are removed by this study's own solution of Komsa and Pasquarello's model, with a Gaussian charge and a fitted dipole between layers of calculated permittivity, lined up at the far atoms. As a check, HSE06 relaxed each state again in a cell of twice the area, without that search. A layer's band edges are calculated apart, in the same functional on a k-mesh, and lined up by the potential at its inner atoms. They are the bulk material's, and lack a thin layer's confinement, though a monolayer's are those of the lone sheet. A crystal's have r²SCAN's shift from spin–orbit coupling, which nothing else has, and a glass's lie in the tails of its bands. No energy has vibrations or temperature.", "known_errors": "Against 10 measured levels of dangling bonds at Si and SiC under SiO₂, HSE06 was 0.58 eV off on average (28% of the gap). That failed our check, as it did no better between like cases than predicting no change. On Si its +1/0 levels were on average 0.31 eV too low (28%), and its 0/−1 levels 0.13 eV too high (12%). On SiC those of a C adatom over a second-layer C, which may not be the measured centre, were 2.01 eV too high (62%). Against 46 measured levels of main-group defects in bulk crystals, placed in the middle of such stacks' channels, HSE06 gave a value for 43, and was 0.13 eV off on average (7% of the gap). That missed our marks, but beat predicting no change between like cases. Against 24 measured levels of transition metals placed likewise, HSE06 was 0.18 eV off on average (13% of the gap). That passed our check. Against 9 measured levels in insulators, which are less surely assigned, HSE06 gave a value for 7, and was 0.54 eV off on average (8% of the insulator's calculated gap), mostly too low. That missed our marks, but beat predicting no change between like cases. Against 36 measured valence offsets at insulators, HSE06 was 0.73 eV off on average (36% of their size), mostly too low. That missed our marks, but beat predicting no change between like cases. HSE06's isotropic hyperfine couplings were a median of 22% from 9 measured ones. That missed our marks, but beat predicting no change between like cases. This stack's HSE06 barrier for holes from Si into amorphous SiO₂, as a mean over its interfaces, is 0.90 eV (20%) under the median of 4 laboratories' measurements. This stack's HSE06 barrier for electrons from the valence edge of Si into amorphous SiO₂, as a mean over its interfaces, is 0.34 eV (8%) under the median of 2 laboratories' measurements. A 4×4 k-mesh moved r²SCAN's formation energies of seven defects by up to 0.03 eV (about 1%) in a stack on Si that is 12 Å wide, and a Si vacancy's by 0.18 eV (about 5%) in one of 11 Å. The search for forms had one round unless the method says two, and it can miss a lower one, above all in a glass. After one round, a harder search put some charge over 0.1 eV lower in r²SCAN in 18 of 70 random defects, by 0.55 eV on average (19% of those formation energies) and up to 1.3. After two, a third round did so in 8 of 50 others, by 0.47 eV on average (23% of those formation energies) and up to 1.0. A state with fewer than two unpaired electrons had our DFT code's light search for lower electronic states, and its standard one lowered none of 180 such states. In 139 defects, VASP's r²SCAN levels on the same structures differed by 0.02 eV on average (0.8% of the first layer's HSE06 gap).", "notes": ["None of the other charges that were tried gave HSE06 a deep level in that range. This cell can't show a shallow level."], "conventions": "Edges, levels and orbitals count from each functional's own valence edge of Si, where that layer comes nearest to the defect. A formation energy has the Fermi level there, and exchanges atoms with O₂ molecules. Atoms keep their numbers in the clean stack. The near atoms' places count from the defect's centre, with z across the layers. Each is at its periodic image nearest that, so a bond may cross the cell's edge. An IAO charge is an atom's charge in our DFT code's intrinsic atomic orbitals.", "band_edges_eV": {"HSE06": {"Si": {"valence": 0.0, "conduction": 1.13}, "amorphous SiO₂": {"valence": -3.5, "conduction": 3.97}}, "HISS": {"Si": {"valence": 0.0, "conduction": 1.41}, "amorphous SiO₂": {"valence": -4.0, "conduction": 4.55}}, "TASK": {"Si": {"valence": 0.0, "conduction": 1.0}, "amorphous SiO₂": {"valence": -3.27, "conduction": 5.23}}, "r²SCAN": {"Si": {"valence": 0.0, "conduction": 0.76}, "amorphous SiO₂": {"valence": -2.93, "conduction": 3.43}}, "G₀W₀ from HSE06, in the bulk crystal, on HSE06's scale, with no like correction to the defect's levels": {"known_error": "G₀W₀'s edges aren't shown to be better than the hybrids'. It has no vertex terms or vibrations, its gap of Si is 1.41 eV, or 26% over the 1.12 measured at room temperature, and a start from r²SCAN made seven crystals' gaps 6 to 15% narrower.", "Si": {"valence": -0.55, "conduction": 0.86}}}, "lowest held charges as the Fermi level rises through the gap of Si": {"HSE06": ["0"], "HISS": ["0"], "TASK": ["0"], "r²SCAN": ["0"]}, "charge_states": [{"charge": "0", "formation_energy_eV": {"HSE06": -2.83, "HISS": -3.11, "r²SCAN": -3.01}, "in_HSE06": {"net_spin_moment_mu_B": 0, "atoms": [{"atom": "O274", "bonds_angstrom": {"Si115": 1.619, "Si127": 1.636}, "bond_angles_degrees": [164.8], "iao_charge": -0.92}, {"atom": "Si115", "bonds_angstrom": {"O274": 1.619, "Si98": 2.332, "Si97": 2.34, "Si107": 2.348}, "bond_angles_degrees": [102.4, 103.0, 110.5, 111.9, 112.9, 114.9], "iao_charge": 0.58, "iao_charge_in_the_clean_stack": 0.0}, {"atom": "Si127", "bonds_angstrom": {"O274": 1.636, "Si138": 2.354, "Si136": 2.365, "Si140": 2.371}, "bond_angles_degrees": [92.8, 100.1, 100.3, 116.7, 117.1, 120.7], "iao_charge": 0.43, "iao_charge_in_the_clean_stack": -0.14}], "new_bonds_angstrom": {"Si115–O274": 1.62, "Si127–O274": 1.64}, "broken_bonds_angstrom": {"Si115–Si127": 3.23}, "largest_move_of_a_host_atom_angstrom": {"within 5 Å": 0.5, "beyond": 0.24}, "included_correction_for_periodic_images_eV": 0.0, "near_atoms_angstrom": {"O274": [0.0, 0.0, 0.0], "Si115": [0.01, -0.22, -1.6], "Si127": [0.05, -0.21, 1.62], "Si138": [0.1, 2.11, 2.03], "Si136": [2.1, -1.37, 1.83], "Si98": [-1.93, 0.88, -2.28], "Si140": [-2.01, -1.33, 1.97], "Si97": [1.96, 0.9, -2.27], "Si107": [-0.04, -2.51, -2.13], "Si131": [-1.81, 3.01, 0.89], "Si126": [1.98, 3.08, 1.02], "Si119": [-1.87, 3.07, -1.43], "Si114": [1.95, 3.08, -1.35], "Si122": [-3.82, -0.19, 1.0], "Si121": [3.88, -0.27, 0.74], "Si110": [-3.81, -0.21, -1.36], "Si125": [1.82, -3.59, 1.05]}}, "change of HSE06's formation energy in a cell of twice the area, eV": 0.0, "higher_forms_without_the_electronic_search": {"r²SCAN": [{"eV_higher": 0.18, "net_spin_moment_mu_B": 0, "new_bonds_angstrom": {"Si107–O274": 1.62, "Si115–O274": 1.62}, "broken_bonds_angstrom": {"Si107–Si115": 3.18}}, {"eV_higher": 0.22, "net_spin_moment_mu_B": 0, "new_bonds_angstrom": {"Si97–O274": 1.62, "Si115–O274": 1.62}, "broken_bonds_angstrom": {"Si97–Si115": 3.15}}, {"eV_higher": 0.29, "net_spin_moment_mu_B": 0, "new_bonds_angstrom": {"Si98–O274": 1.62, "Si115–O274": 1.62}, "broken_bonds_angstrom": {"Si98–Si115": 3.15}}, {"eV_higher": 0.36, "net_spin_moment_mu_B": 0, "new_bonds_angstrom": {"Si114–O274": 1.62, "Si126–O274": 1.62}, "broken_bonds_angstrom": {"Si114–Si126": 3.19}}]}}], "to_add_to_HSE06's_formation_energies_eV": {"with O from amorphous SiO₂ that is in equilibrium with the element Si": 4.29}, "charges_tried_and_not_held": {"HSE06": {"+1": "a hole lay in the stack's own filled states, wholly or in part"}, "r²SCAN": {"+1": "a hole lay in the stack's own filled states, wholly or in part"}}, "agreement_of_the_functionals": {"formation_energies_of_one_sign": "1 of 1"}, "run_times": ["r²SCAN relaxation in our DFT code, 13 runs (273 to 274 atoms): 68 to 366 s each on 16 vCPUs (AMD EPYC, Intel Xeon, Intel Xeon 6975P-C).", "search of the defect's forms with the learned potential PET-MAD, 2 runs (274 atoms): 360 to 447 s each on 16 vCPUs (AMD EPYC).", "r²SCAN single point with a search for lower states in our DFT code, 2 runs (273 to 274 atoms): 159 to 262 s each on 16 vCPUs (AMD EPYC).", "r²SCAN rough single points on the proposed forms in our DFT code, 4 runs (274 atoms): 71 to 290 s each on 16 vCPUs (Intel Xeon).", "relaxations with a learned potential, and not DFT, 2 runs (274 atoms): 6 to 11 s each on one shared H100.", "HSE06 relaxation in our DFT code, 3 runs (273 to 274 atoms): 286 to 1,818 s each on 16 vCPUs (AMD EPYC, AMD EPYC 9755).", "HSE06 single point with a search for lower states in our DFT code (273 atoms): 35 s on one H200.", "HSE06 single point with a search for lower states in our DFT code (274 atoms): 664 s on 32 vCPUs (AMD EPYC).", "HISS single point with a search for lower states in our DFT code (274 atoms): 969 s on 32 vCPUs (Intel Xeon).", "HISS single point with a search for lower states in our DFT code (273 atoms): 85 s on one H200.", "TASK single point with a search for lower states in our DFT code, 2 runs (273 to 274 atoms): 125 to 409 s each on 16 vCPUs (AMD EPYC, Intel Xeon).", "HSE06 relaxation in our DFT code (546 atoms): 43 s on one H200.", "HSE06 relaxation in our DFT code (547 atoms): 41 s on one H100."]}